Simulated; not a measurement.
{"formula": "BiGa2RuO8", "space_group": "Cmmm", "property": "refractive index and optical absorption", "method": {"name": "r²SCAN by independent particles, moved to HSE06's gap, without excitons, local fields, phonons or spin–orbit coupling", "program": "dft", "known_error": "We have no test on magnets, and in our tests on 54 other crystals with direct gaps over 1.2 eV, it missed the refractive index measured below the gap by 3% on average."}, "notes": ["Spin–orbit coupling, which is left out, may change the gap and this spectrum.", "The onsets share the error of HSE06's gap. In our one test on a magnet of a 4d or 5d metal HSE06's gap was about 2 eV wider than the measured one, and in 44 magnetic insulators of 3d metals it missed by 0.7 eV on average.", "The remaining notes are on the crystal's structure and ground state.", "The magnetic orders were compared without spin–orbit coupling, which is strong on Ru, and can change which is lowest.", "r²SCAN can choose the wrong magnetic order, or give one to a crystal that really has none."], "caution": "Some of these results are doubtful; see the notes after them.", "values": {"refractive_index_at_long_wavelengths": 2.77, "electronic_permittivity": 7.68, "refractive_index_at_589_nm": 3.24, "refractive_index_at_589_nm_by_polarisation": {"along a": 3.56, "along b": 2.81, "along c": 3.29}, "birefringence_at_long_wavelengths": 0.634, "birefringence_at_589_nm": 0.749, "abbe_number": null, "onset_of_direct_absorption_at_1_per_μm_eV": 1.44, "onset_above_band_gap_eV": 0.0, "onset_of_direct_absorption_at_10_per_μm_eV": 1.48, "direct_absorption_at_589_nm_per_μm": 2.5, "efficiency_of_an_ideal_solar_cell_0.5_μm_thick_by_direct_absorption_percent": 32.2}, "structure": {"cell": {"a": 6.454, "b": 6.513, "c": 6.286}, "sites": [["Bi", "2a", 0, 0, 0], ["Ga", "4l", 0, 0.5, 0.2533], ["Ru", "2d", 0, 0, 0.5], ["O", "4g", 0.3192, 0, 0], ["O", "4h", 0.2939, 0, 0.5], ["O", "8n", 0, 0.2005, 0.2694]], "relaxed_in": "r²SCAN", "starting_structure": "a calculated one from the Alexandria database"}, "ground_state": {"method": "r²SCAN", "program": "dft", "energy_above_hull_meV_per_atom": 61, "magnetic_order": "antiferromagnetic"}, "notes_on_the_results": {"notes": ["Every transition is moved up by 0.99 eV, which makes the least direct gap 1.44 eV, as in HSE06. That is also its band gap.", "The transition across r²SCAN's least direct gap is forbidden or nearly so: its Kane energy 2|p|²/m is under 0.01 eV. The first transition at that point whose mean Kane energy is 1 eV or more lies 2.64 eV higher. But absorption is strong just above that gap, so the transition across the least direct gap doesn't describe the edge.", "Some polarisation reaches 1 per μm at 1.44 eV, and at 1.79 eV all of them do, a spread of 0.34 eV. By axis, it is first reached at 1.44 eV along a, 1.44 eV along b and 1.79 eV along c.", "Up to 8 eV, the mean ε₂, smoothed by 0.1 eV, has peaks of 3.1 at 1.5 eV, 4.0 at 2.3 eV, 9.7 at 3.4 eV and 4.8 at 7.6 eV.", "Light of 589 nm lies above the direct gap, so the index there is the real part of a complex one, which we haven't tested and which can change fast with the wavelength. The mean index rises by 0.2954 from 656 to 486 nm, for an Abbe number of 7.6, which doesn't count, since the crystal absorbs at or near those wavelengths.", "Sunlight (AM1.5G) offers 31.2 mA/cm² above the band gap of 1.44 eV, of which a film 500 nm thick on a mirror, with no reflection at its front, absorbs 30.6. With only the radiative loss of a perfect absorber with that gap, a film's efficiency would be 32.2%. That is as uncertain as the absorption near the edge.", "The shift exceeds the gap that it corrects, so the strength of the absorption near the edge is uncertain. Where that absorption is strong, the index is uncertain too, even at long wavelengths. In a magnet one shift for all transitions is crude, and those within an ion's own shell, which colour many such crystals, are missing. With Bi, spin–orbit coupling could lower the edge by anything from almost nothing to about 1.2 eV, and no value from this spectrum is corrected for that. If p, d or f levels of Bi form a band edge, spin–orbit coupling mixes them, which can brighten a weak or forbidden transition, though not one that parity forbids, and can shrink the spread between polarisations.", "HSE06 can hold up moments and open a false gap in a compound of a 4d or 5d metal that is really a metal, as many ruthenates and molybdates are.", "The remaining notes are on the crystal's structure and ground state.", "Without a U, the gap in r²SCAN of a compound with moments on an open d shell can be several times too narrow."]}, "run_times": {"this_property": ["HSE06 single point with band energies (24 atoms, 32 k-points, bands at 5 k-points, spin-polarised): 34 s on 16 vCPUs (AMD EPYC).", "r²SCAN single point with independent-particle optics (24 atoms, 128 k-points, 177 bands, k·p interpolation between the k-points, spin-polarised): 66 s on 16 vCPUs (AMD EPYC).", "r²SCAN single point with independent-particle optics (24 atoms, 128 k-points, 1 k-point for the optics, 38 empty bands, spin-polarised): 27 s on 16 vCPUs (AMD EPYC).", "Together these used 34 vCPU-minutes."]}}